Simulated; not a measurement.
{"formula": "TiNbCP", "space_group": "P-6m2", "property": "orbital make-up of the electronic states", "method": {"name": "r²SCAN, with Löwdin's projections of the states", "program": "our DFT code", "known_error": "In our tests on 61 crystals, our DFT code and VASP agreed within 0.05 eV on a centre and 1 point on a share nine times in ten, but another choice of orbitals often changes a share by 10 to 60% of itself, and typically moves a centre by 0.1 eV, or by 0.3 for an early metal's d and 0.7 for a metal's p."}, "notes": ["Our DFT code projects the states on free atoms' orbitals, made orthogonal by Löwdin's method, and our own script averages over energy, so counts and shares are approximate.", "A shell's centre is the mean energy of the middle 80% of its filled states, over all its element's atoms, and its marks are the means around their 10% and 90% points. Its count includes its share of the bonds, so a formally empty shell has one too.", "Energies are from the Fermi level, and states are counted down to −17 eV. A shell may have gaps between its marks, so its centre is a mean and needn't be a level. Weight in a distant band can pull a mark far out, and the centre too.", "Densities of states are of both spins, and are converged to about 5%, except beside narrow peaks and in dips. Those at the Fermi level are averaged over about 0.1 eV, so beside a steep edge they take in its tail.", "The rest of the states lies in shells that aren't named, such as most elements' outer s, or in no orbital, as between the atoms. Most metals' empty p shells aren't projected on, so their neighbours' counts and shares take in part of that weight."], "structure": {"cell": {"a": 3.239, "c": 11.5}, "sites": [["Ti", "2g", 0, 0, 0.3545], ["Nb", "2h", "1/3", "2/3", 0.1509], ["C", "2i", "2/3", "1/3", 0.2579], ["P", "1a", 0, 0, 0], ["P", "1d", "1/3", "2/3", 0.5]], "relaxed_in": "r²SCAN", "starting_structure": "a calculated one from the Open Quantum Materials Database"}, "values": {"filled_shells": {"Ti 3d": {"electrons_per_atom": 2.8, "centre_eV": -2.94, "lower_mark_eV": null, "upper_mark_eV": -0.7}, "Nb 4d": {"electrons_per_atom": 4.1, "centre_eV": null, "lower_mark_eV": null, "upper_mark_eV": -0.8}, "C 2p": {"electrons_per_atom": 3.3, "centre_eV": -3.92, "lower_mark_eV": -5.6, "upper_mark_eV": -2.4}, "P 3p": {"electrons_per_atom": 3.7, "centre_eV": -3.75, "lower_mark_eV": -6.0, "upper_mark_eV": -1.3}}, "states_at_the_fermi_level_per_eV_per_atom": 0.22, "mean_states_per_eV_per_atom_in_ranges_from_the_fermi_level": {"−1.5 to 0 eV": 0.38, "−0.3 to 0 eV": 0.16, "0 to 0.3 eV": 0.24, "0 to 1.5 eV": 0.39}, "shares_at_the_fermi_level_percent": {"Nb 4d": 49, "Ti 3d": 39, "P 3p": 4, "C 2p": 4, "the rest": 3}, "states_at_the_fermi_level_per_eV_per_atom_of_its_element": {"Ti 3d": 0.35, "Nb 4d": 0.44, "C 2p": 0.036, "P 3p": 0.039}}, "ground_state": {"method": "r²SCAN", "program": "our DFT code", "energy_above_hull_meV_per_atom": 0, "magnetic_order": "none"}, "notes_on_the_results": {"notes": ["Part of Nb 4d lies far down, among the s bands, which pull its lower mark down to −9.0 eV, and can pull its centre too, which comes out at −3.63 eV, so neither is given as a value.", "Part of Ti 3d lies far down, among the s bands, which pull its lower mark down to −7.6 eV, so that isn't given as a value.", "Within 1.5 eV of the Fermi level the density of states, per eV and atom and averaged over about 0.1 eV, is highest (0.67) at the upper end of that range. Within 1.5 eV of the Fermi level it is lowest (0.15) at −0.15 eV."]}, "run_times": {"this_property": ["Our DFT code, r²SCAN single point with density of states (8 atoms, 507 k-points, 3,174-point k-mesh for the density of states): 46 s on 4 vCPUs (AMD EPYC)."]}}